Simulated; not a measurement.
{"series": "A film of a tetragonal (P4mm) perovskite-type crystal (001), 16 cation planes thick, ending in BO₂ below and AO above, at the polar bulk's lattice, between Au(001) electrodes", "what_changes": "the film", "about": "These values are gathered from the members' own records, and the series may have further members that aren't given here. A pair of members is compared in the methods that have both. The methods disagree on it if two put it in opposite orders, each by more than any stated margin, and it's otherwise too close to tell if one is within that margin. Signs are counted likewise. A percentage is null where the mean size is within the margin. Agreement between methods doesn't show that they're right.", "quantities": [{"quantity": "the electron barrier at the top electrode, with the polarisation pointing towards it, with HSE06's band edges, in eV", "methods_and_checks": ["Each is a shorted, periodic stack at 0 K, relaxed in r²SCAN+rVV10 in VASP from one domain, with interfaces that the learned potential PET-MAD proposed. The other methods are single points on that structure. The electrodes are strained onto the film, by amounts and in cells that can differ between members. An alloy is one ordered arrangement. A stack with an electrode of pure Fe, Co or Ni has collinear spin, and any other has no spin, even if it's magnetic. A barrier is the distance from the Fermi level to the film's band edge, extrapolated to its outermost cations along the straight line of the electrostatic potential at its middle's atoms, whose slope is the field. In a polar (001) fluorite that line is fitted with a tail from each face, which falls to 31% a plane, so its field is the one that the middle would have without the faces' distortions. The values with HSE06's edges are r²SCAN+rVV10's, moved by HSE06's shift of the edge in the film's bulk, so for one bulk their changes are r²SCAN+rVV10's own. These ideal interfaces miss our marks against measured ones, which are rough, oxidised and full of defects. Our 52 barriers with HSE06's edges are a mean of 0.6 eV (28%) off, counting three that we couldn't calculate as wholly wrong, and their changes between electrodes 0.47 eV (94%), with 71% of signs right. In GaN the Fermi level always came out too near the valence band, by up to 1.2 eV. In our own tests, HSE06 in the whole stack differed from its edges alone by a mean of 0.15 eV, and by up to 0.7 (25%). An electrode twice as thick moved two stacks' barriers by up to 0.07 eV (3%), and Quantum ESPRESSO matched VASP's PBEsol barriers to a mean of 0.01 eV (under 1%). Faces of nearly the same energy can have very different barriers, and the search can miss a lower one. Between HfO₂, Hf₀.₅Zr₀.₅O₂ and ZrO₂ on one electrode, beyond the usual shift between those films, 30% of the barriers differed by over 0.25 eV (14% of their mean), and the worst by 2.5 eV, which can reverse the change on switching. So such a difference may come from the face that was found, and not from the film or electrode."], "members": [{"member": "BaTiO₃", "note": "Its cell has 16 Å², with an electrode strained by up to 4%. Polarised downwards: Its polarisation reversed. It has doubts on the k-mesh and carriers that may spill into the film in r²SCAN+rVV10.", "HSE06's edges on r²SCAN+rVV10's line-up": 0.76}, {"member": "KNbO₃", "note": "Its cell has 16 Å², with an electrode strained by up to 3%. Polarised downwards: Its polarisation reversed. It has doubts on the k-mesh and carriers that may spill into the film in r²SCAN+rVV10.", "HSE06's edges on r²SCAN+rVV10's line-up": 1.54}, {"member": "PbTiO₃", "note": "Its cell has 15 Å², with an electrode strained by up to 6%. Polarised downwards: Its polarisation reversed. The film is reconstructed at both faces, which can move a barrier by several tenths of an eV. It has doubts on the k-mesh and a band edge that may pin a lower method.", "HSE06's edges on r²SCAN+rVV10's line-up": 0.9}, {"member": "PbZr₀.₅Ti₀.₅O₃", "note": "Its cell has 32 Å², with an electrode strained by up to 3%. It has no rotation axis, so its faces can slide as they relax. It has doubts on the k-mesh.", "HSE06's edges on r²SCAN+rVV10's line-up": 1.22}]}, {"quantity": "the electron barrier at the top electrode, with the polarisation pointing towards it, in eV", "methods_and_checks": ["Each is a shorted, periodic stack at 0 K, relaxed in r²SCAN+rVV10 in VASP from one domain, with interfaces that the learned potential PET-MAD proposed. The other methods are single points on that structure. The electrodes are strained onto the film, by amounts and in cells that can differ between members. An alloy is one ordered arrangement. A stack with an electrode of pure Fe, Co or Ni has collinear spin, and any other has no spin, even if it's magnetic. A barrier is the distance from the Fermi level to the film's band edge, extrapolated to its outermost cations along the straight line of the electrostatic potential at its middle's atoms, whose slope is the field. In a polar (001) fluorite that line is fitted with a tail from each face, which falls to 31% a plane, so its field is the one that the middle would have without the faces' distortions. These ideal interfaces miss our marks against measured ones, which are rough, oxidised and full of defects. Our 52 barriers with HSE06's edges are a mean of 0.6 eV (28%) off, counting three that we couldn't calculate as wholly wrong, and their changes between electrodes 0.47 eV (94%), with 71% of signs right. In GaN the Fermi level always came out too near the valence band, by up to 1.2 eV. In our own tests, HSE06 in the whole stack differed from its edges alone by a mean of 0.15 eV, and by up to 0.7 (25%). An electrode twice as thick moved two stacks' barriers by up to 0.07 eV (3%), and Quantum ESPRESSO matched VASP's PBEsol barriers to a mean of 0.01 eV (under 1%). Faces of nearly the same energy can have very different barriers, and the search can miss a lower one. Between HfO₂, Hf₀.₅Zr₀.₅O₂ and ZrO₂ on one electrode, beyond the usual shift between those films, 30% of the barriers differed by over 0.25 eV (14% of their mean), and the worst by 2.5 eV, which can reverse the change on switching. So such a difference may come from the face that was found, and not from the film or electrode."], "members": [{"member": "BaTiO₃", "note": "Its cell has 16 Å², with an electrode strained by up to 4%. Polarised downwards: Its polarisation reversed. It has doubts on the k-mesh and carriers that may spill into the film in r²SCAN+rVV10.", "r²SCAN+rVV10": 0.37, "PBEsol": 0.27, "LDA": 0.19, "RPBE": 0.25, "TASK": 0.48}, {"member": "KNbO₃", "note": "Its cell has 16 Å², with an electrode strained by up to 3%. Polarised downwards: Its polarisation reversed. It has doubts on the k-mesh and carriers that may spill into the film in r²SCAN+rVV10.", "r²SCAN+rVV10": 1.32, "PBEsol": 1.09, "LDA": 1.04, "RPBE": 1.13, "TASK": 1.67}, {"member": "PbTiO₃", "note": "Its cell has 15 Å², with an electrode strained by up to 6%. Polarised downwards: Its polarisation reversed. The film is reconstructed at both faces, which can move a barrier by several tenths of an eV. It has doubts on the k-mesh and a band edge that may pin a lower method.", "r²SCAN+rVV10": 0.38, "PBEsol": 0.28, "LDA": 0.22, "RPBE": 0.27, "TASK": 0.42}, {"member": "PbZr₀.₅Ti₀.₅O₃", "note": "Its cell has 32 Å², with an electrode strained by up to 3%. It has no rotation axis, so its faces can slide as they relax. It has doubts on the k-mesh.", "r²SCAN+rVV10": 0.91, "PBEsol": 0.74, "LDA": 0.68, "RPBE": 0.74, "TASK": 1.04}], "agreement": {"margin": 0.05, "all methods": {"on_each_member's_sign": {"agree": 4, "disagree": 0}, "on_each_pair's_order": {"agree": 5, "disagree": 0, "too_close_to_tell": 1}}, "PBEsol against r²SCAN+rVV10": {"on_each_member's_sign": {"agree": 4, "disagree": 0}, "on_each_pair's_order": {"agree": 5, "disagree": 0, "too_close_to_tell": 1}, "mean_difference": -0.15, "mean_absolute_difference_as_percent_of_the_mean_size": 20.1, "mean_absolute_difference_in_changes_between_members_as_percent_of_their_mean_size": 13.6}, "LDA against r²SCAN+rVV10": {"on_each_member's_sign": {"agree": 4, "disagree": 0}, "on_each_pair's_order": {"agree": 5, "disagree": 0, "too_close_to_tell": 1}, "mean_difference": -0.212, "mean_absolute_difference_as_percent_of_the_mean_size": 28.5, "mean_absolute_difference_in_changes_between_members_as_percent_of_their_mean_size": 12.1}, "RPBE against r²SCAN+rVV10": {"on_each_member's_sign": {"agree": 4, "disagree": 0}, "on_each_pair's_order": {"agree": 5, "disagree": 0, "too_close_to_tell": 1}, "mean_difference": -0.148, "mean_absolute_difference_as_percent_of_the_mean_size": 19.8, "mean_absolute_difference_in_changes_between_members_as_percent_of_their_mean_size": 8.6}, "TASK against r²SCAN+rVV10": {"on_each_member's_sign": {"agree": 4, "disagree": 0}, "on_each_pair's_order": {"agree": 5, "disagree": 0, "too_close_to_tell": 1}, "mean_difference": 0.157, "mean_absolute_difference_as_percent_of_the_mean_size": 21.1, "mean_absolute_difference_in_changes_between_members_as_percent_of_their_mean_size": 28.1}}}, {"quantity": "the upward polarisation in the film's middle, as a share of the bulk's at the same strain, after relaxing from the upward state", "methods_and_checks": ["Each is a shorted, periodic stack at 0 K, relaxed in r²SCAN+rVV10 in VASP from one domain, with interfaces that the learned potential PET-MAD proposed. The other methods are single points on that structure. The electrodes are strained onto the film, by amounts and in cells that can differ between members. An alloy is one ordered arrangement. A stack with an electrode of pure Fe, Co or Ni has collinear spin, and any other has no spin, even if it's magnetic. The barriers' changes on switching also miss our mark. Eight are a mean of 0.7 eV (130%) from measured ones, which is worse than guessing no change. SrRuO₃'s screening length on BaTiO₃ is 2.1 and 3.4 times two measured ones. An electrode twice as thick moved two stacks' changes by 0.05 eV (14 and 10%). Faces of nearly the same energy can have very different barriers, and the search can miss a lower one. Between HfO₂, Hf₀.₅Zr₀.₅O₂ and ZrO₂ on one electrode, beyond the usual shift between those films, 30% of the barriers differed by over 0.25 eV (14% of their mean), and the worst by 2.5 eV, which can reverse the change on switching. So such a difference may come from the face that was found, and not from the film or electrode."], "members": [{"member": "BaTiO₃", "note": "Its cell has 16 Å², with an electrode strained by up to 4%. Polarised downwards: Its polarisation reversed. It has doubts on the k-mesh and carriers that may spill into the film in r²SCAN+rVV10.", "r²SCAN+rVV10": 1.03}, {"member": "KNbO₃", "note": "Its cell has 16 Å², with an electrode strained by up to 3%. Polarised downwards: Its polarisation reversed. It has doubts on the k-mesh and carriers that may spill into the film in r²SCAN+rVV10.", "r²SCAN+rVV10": 1.18}, {"member": "PbTiO₃", "note": "Its cell has 15 Å², with an electrode strained by up to 6%. Polarised downwards: Its polarisation reversed. The film is reconstructed at both faces, which can move a barrier by several tenths of an eV. It has doubts on the k-mesh and a band edge that may pin a lower method.", "r²SCAN+rVV10": 0.84}, {"member": "PbZr₀.₅Ti₀.₅O₃", "note": "Its cell has 32 Å², with an electrode strained by up to 3%. It has no rotation axis, so its faces can slide as they relax. It has doubts on the k-mesh.", "r²SCAN+rVV10": 0.89}]}, {"quantity": "the downward polarisation in the film's middle, as a share of the bulk's at the same strain, after relaxing from the downward state", "methods_and_checks": ["Each is a shorted, periodic stack at 0 K, relaxed in r²SCAN+rVV10 in VASP from one domain, with interfaces that the learned potential PET-MAD proposed. The other methods are single points on that structure. The electrodes are strained onto the film, by amounts and in cells that can differ between members. An alloy is one ordered arrangement. A stack with an electrode of pure Fe, Co or Ni has collinear spin, and any other has no spin, even if it's magnetic. The barriers' changes on switching also miss our mark. Eight are a mean of 0.7 eV (130%) from measured ones, which is worse than guessing no change. SrRuO₃'s screening length on BaTiO₃ is 2.1 and 3.4 times two measured ones. An electrode twice as thick moved two stacks' changes by 0.05 eV (14 and 10%). Faces of nearly the same energy can have very different barriers, and the search can miss a lower one. Between HfO₂, Hf₀.₅Zr₀.₅O₂ and ZrO₂ on one electrode, beyond the usual shift between those films, 30% of the barriers differed by over 0.25 eV (14% of their mean), and the worst by 2.5 eV, which can reverse the change on switching. So such a difference may come from the face that was found, and not from the film or electrode."], "members": [{"member": "BaTiO₃", "note": "Its cell has 16 Å², with an electrode strained by up to 4%. Polarised downwards: Its polarisation reversed. It has doubts on the k-mesh and carriers that may spill into the film in r²SCAN+rVV10.", "r²SCAN+rVV10": -1.02}, {"member": "KNbO₃", "note": "Its cell has 16 Å², with an electrode strained by up to 3%. Polarised downwards: Its polarisation reversed. It has doubts on the k-mesh and carriers that may spill into the film in r²SCAN+rVV10.", "r²SCAN+rVV10": -1.2}, {"member": "PbTiO₃", "note": "Its cell has 15 Å², with an electrode strained by up to 6%. Polarised downwards: Its polarisation reversed. The film is reconstructed at both faces, which can move a barrier by several tenths of an eV. It has doubts on the k-mesh and a band edge that may pin a lower method.", "r²SCAN+rVV10": -0.83}, {"member": "PbZr₀.₅Ti₀.₅O₃", "note": "Its cell has 32 Å², with an electrode strained by up to 3%. It has no rotation axis, so its faces can slide as they relax. It has doubts on the k-mesh.", "r²SCAN+rVV10": 0.83}]}]}